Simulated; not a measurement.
{"formula": "SrInGaF6", "space_group": "P312", "property": "orbital make-up of the electronic states", "method": {"name": "r²SCAN, with Löwdin's projections of the states", "program": "our DFT code", "known_error": "In our tests on 61 crystals, our DFT code and VASP agreed within 0.05 eV on a centre and 1 point on a share nine times in ten, but another choice of orbitals often changes a share by 10 to 60% of itself, and typically moves a centre by 0.1 eV, or by 0.3 for an early metal's d and 0.7 for a metal's p."}, "notes": ["Our DFT code projects the states on free atoms' orbitals, made orthogonal by Löwdin's method, and our own script averages over energy, so counts and shares are approximate.", "A shell's centre is the mean energy of the middle 80% of its filled states, over all its element's atoms, and its marks are the means around their 10% and 90% points. Its count includes its share of the bonds, so a formally empty shell has one too.", "What a shell has below the lowest energy that is counted, as in the 2s bands of N, O and F, is left out, so its count can be short.", "Energies are from the valence-band top, and states are counted down to −12 eV, or −17 for In 5s and Ga 4s. A shell may have gaps between its marks, so its centre is a mean and needn't be a level. Weight in a distant band can pull a mark far out, and the centre too.", "The shares of the highest filled and the lowest empty state are means over any states that are degenerate with them. Those within 0.3 eV can differ, since a flatter band nearby can outweigh that state.", "The rest of the states lies in shells that aren't named, such as most elements' outer s, or in no orbital, as between the atoms. Most metals' empty p shells aren't projected on, so their neighbours' counts and shares take in part of that weight.", "The empty d shell of Sr is projected on for the shares, and not for the counts.", "The d shell of Sr is wide enough to take in part of the neighbours' states, so its weight in the filled states can be too high.", "These states are calculated without spin–orbit coupling, which would split In 5p.", "The remaining notes are on the crystal's structure and ground state.", "The gap of a halide in r²SCAN is typically 25 to 35% too narrow, by our tests."], "structure": {"cell": {"a": 5.924, "c": 5.395}, "sites": [["Sr", "1a", 0, 0, 0], ["In", "1d", "1/3", "2/3", 0.5], ["Ga", "1e", "2/3", "1/3", 0], ["F", "6l", 0.3961, 0.0721, 0.8014]], "relaxed_in": "r²SCAN", "starting_structure": "a calculated one from the Alexandria database"}, "values": {"filled_shells": {"In 5s": {"electrons_per_atom": 1.9, "centre_eV": -0.98, "lower_mark_eV": -4.7, "upper_mark_eV": -0.1}, "In 5p": {"electrons_per_atom": 0.3, "centre_eV": -3.92, "lower_mark_eV": -5.3, "upper_mark_eV": -3.2}, "Ga 4s": {"electrons_per_atom": 0.4, "centre_eV": -7.0, "lower_mark_eV": -7.1, "upper_mark_eV": -6.8}, "Ga 4p": {"electrons_per_atom": 0.6, "centre_eV": -5.05, "lower_mark_eV": -5.3, "upper_mark_eV": -3.0}, "F 2p": {"electrons_per_atom": 5.6, "centre_eV": -3.71, "lower_mark_eV": -5.4, "upper_mark_eV": -2.9}}, "shares_within_0.3_eV_of_the_valence_band_top_percent": {"In 5s": 69, "F 2p": 24, "Sr 4d": 3, "Ga 4p": 2, "the rest": 3}, "shares_within_0.3_eV_of_the_conduction_band_bottom_percent": {"In 5p": 55, "Sr 4d": 11, "F 2p": 6, "Ga 4s": 5, "Ga 4p": 2, "In 5s": 1, "the rest": 20}, "shares_of_the_highest_filled_state_percent": {"In 5s": 66, "F 2p": 28, "Sr 4d": 4, "the rest": 2}, "shares_of_the_lowest_empty_state_percent": {"In 5p": 60, "Ga 4s": 7, "F 2p": 5, "Sr 4d": 2, "the rest": 25}}, "ground_state": {"method": "r²SCAN", "program": "our DFT code", "energy_above_hull_meV_per_atom": 114, "magnetic_order": "none"}, "run_times": {"this_property": ["Our DFT code, r²SCAN single point with density of states, 2 runs (9 atoms, 5×5×5 k-mesh, 11×11×11 k-mesh for the density of states): 18 to 33 s each on 16 vCPUs.", "Of these, the runs added for the analysis of the shells (methods run: r²SCAN) used 8.8 vCPU-minutes.", "Of these, the runs added for the analysis of the band edges (methods run: r²SCAN) used 4.8 vCPU-minutes.", "A calculation may also rest on runs that weren't added for it."]}}